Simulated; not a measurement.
{"formula": "La3Pd7Ge2", "space_group": "I4/mmm", "property": "optical response and colour of a metal", "method": {"name": "r²SCAN", "program": "dft", "known_error": "In our tests on 21 metals, its reflectance near 633 nm missed the measured one by 4 percentage points in the median, but by 19 to 28 in copper, TiN and AuAl₂, and in an earlier test by 38 in VN."}, "notes": ["The spectrum is that of independent particles, without local fields or spin–orbit coupling. The free electrons' damping isn't calculated, but taken as 0.1 eV. The transitions between bands are smeared by 0.1 eV, and their lifetimes, which would smooth peaks and dips, are left out.", "A reflectance is a flat surface's at normal incidence, and the colour is that of its mirror reflection in daylight. They and ε are means over polarisations. The film is free-standing and has that mean ε, and the sunlight is AM1.5G. The sphere is far smaller than the wavelength, and a value for a range is a mean over photon energy.", "r²SCAN misplaces the f levels of La, so the transitions from or to them are unreliable.", "The lowest plasmon is taken as the first energy at which ε₁ rises through zero with an ε₂ under 2, or under 5 if that zero is sharp. The strongest peak of energy loss can lie far higher. Over 8 eV ε₁ often grazes zero, so the plasmon can be many eV wide, and another zero could have counted. Its energy hasn't been tested against measurement."], "structure": {"cell": {"a": 4.166, "c": 27.953}, "sites": [["La", "2a", 0, 0, 0], ["La", "4e", 0, 0, 0.1743], ["Pd", "2b", 0, 0, 0.5], ["Pd", "4e", 0, 0, 0.2821], ["Pd", "8g", 0, 0.5, 0.0778], ["Ge", "4e", 0, 0, 0.3741]], "relaxed_in": "r²SCAN", "starting_structure": "a calculated one from the Alexandria database"}, "values": {"unscreened_plasma_energy_of_free_electrons_eV": 3.25, "least_unscreened_plasma_energy_over_polarisations_eV": 2.73, "polarisation_of_plasmon_and_onset": "across c", "lowest_plasmon_eV": 10.98, "interband_onset_eV": null, "reflectance_percent": {"450 nm": 48, "550 nm": 48, "633 nm": 50, "650 nm": 50}, "permittivity_at_633_nm": {"ε1": 2.7, "ε2": 18}, "interband_ε2": {"0.5 eV": 54, "0.75 eV": 21, "1 eV": 15, "1.25 eV": 18, "1.5 eV": 19, "2 eV": 17, "3 eV": 12, "5 eV": 7.9}, "colour_CIELAB": {"L*": 75, "a*": 0, "b*": 0, "C*": 0}, "sunlight_absorbed_by_an_opaque_piece_percent": 48, "daylight_through_a_10_nm_film_percent": 26, "width_of_hyperbolic_range_eV": 0.0, "absorption_of_a_small_sphere_in_water_um2_per_um3": {"400 to 700 nm": 15, "700 to 1350 nm": 6.4}, "mean_interband_ε2_from_800_to_2500_nm": 22}, "ground_state": {"method": "r²SCAN", "program": "dft", "energy_above_hull_meV_per_atom": 97, "magnetic_order": "none"}, "notes_on_the_results": {"notes": ["The free electrons' plasma energy is 3.25 eV (3.5 across c and 2.7 along c). The plasmon is given for light polarised across c, where the crystal conducts best. That polarisation's ε₁ first rises through zero at 1.04 eV, but with an ε₂ of 16 that is too damped to count as a plasmon. The lowest zero that is sharp, or has little loss, is the plasmon at 10.98 eV.", "Up to 8 eV, the mean ε₂ of the transitions between bands has a local peak of 20 at 1.8 eV. For light polarised across c, the ε₂ of the transitions between bands is already over 1 at 0.3 eV, the lowest energy that is looked at, so no onset is given. A clear window, in which it stays under 1 just above the plasmon, is looked for only where the plasmon lies under 5 eV.", "At 633 nm, depending on the polarisation, it reflects 52% across c and 44% along c, a contrast of 8 points.", "The absorption of a small sphere of it in water has no strong, clear peak between 0.5 and 5 eV, but rises to 64 μm² per μm³ by 5 eV. The sphere's plasmon needs ε₁ near −3.5 and a small ε₂.", "From 3.58 eV to 4.54 eV, ε₁ is negative for one polarisation and positive for another, and that is the widest of several such stretches. But to count as hyperbolic it has to be larger in size than ε₂ in both, and no such range is 0.05 eV wide. Within that stretch it comes nearest at 4.00 eV, where ε is 1.1 + 9.1i across c and −1.5 + 12i along c."]}, "run_times": {"this_property": ["r²SCAN single point with independent-particle optics (12 atoms, 256 k-points, 128-point k-mesh for the optics, 237 bands, k·p interpolation between the k-points): 3.7 min on 4 vCPUs (Intel Xeon)."]}}